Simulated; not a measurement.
{"formula": "C19H19NO", "space_group": "Cc", "property": "effective masses", "method": {"name": "r²SCAN+rVV10 without spin–orbit coupling or phonons, as the bare bands' conductivity masses, averaged over each edge's carriers at 300 K", "program": "The DFT code and BoltzTraP2 26.3.1"}, "notes": ["A carrier's mass is the harmonic mean over directions.", "The distance to the next band is the least at one k-point, among the states within 0.1 eV of the edge.", "A density-of-states mass gives the effective density of states at 300 K, and can lie under the conductivity mass where a band isn't parabolic.", "Values are capped at 50 mₑ. A heavier mass is only rough, and the interpolation's noise can make it far too light.", "Coordinates of k are in the reciprocal axes of the conventional cell.", "The remaining notes are on the crystal's structure and ground state.", "In a crystal of molecules, the gap in r²SCAN+rVV10 was typically 35 to 45% narrower than by G₀W₀ in our tests."], "caution": "Some of these results are doubtful; see the notes after them.", "structure": {"cell": {"a": 12.096, "b": 10.13, "c": 11.22, "beta": 97.5}, "sites": [["C", "4a", 0, 0.0102, 0], ["C", "4a", 0.0169, 0.3861, 0.8409], ["C", "4a", 0.0316, 0.123, 0.4416], ["C", "4a", 0.0442, 0.4529, 0.4974], ["C", "4a", 0.0638, 0.4211, 0.9562], ["C", "4a", 0.1134, 0.0526, 0.0707], ["C", "4a", 0.1534, 0.1467, 0.4981], ["C", "4a", 0.159, 0.0802, 0.622], ["C", "4a", 0.1947, 0.0851, 0.98], ["C", "4a", 0.2273, 0.0532, 0.4354], ["C", "4a", 0.2638, 0.4672, 0.2545], ["C", "4a", 0.2856, 0.4085, 0.7098], ["C", "4a", 0.3143, 0.3564, 0.2129], ["C", "4a", 0.3597, 0.3955, 0.6257], ["C", "4a", 0.3871, 0.371, 0.1274], ["C", "4a", 0.4126, 0.4949, 0.0832], ["C", "4a", 0.4488, 0.2688, 0.9623], ["C", "4a", 0.4536, 0.0204, 0.2717], ["C", "4a", 0.478, 0.1333, 0.9219], ["H", "4a", 0.0269, 0.112, 0.344], ["H", "4a", 0.0283, 0.2889, 0.8041], ["H", "4a", 0.0789, 0.4221, 0.5867], ["H", "4a", 0.1045, 0.1311, 0.1355], ["H", "4a", 0.115, 0.3524, 0.0135], ["H", "4a", 0.1058, 0.1261, 0.6817], ["H", "4a", 0.1561, 0.1473, 0.9065], ["H", "4a", 0.1796, 0.2496, 0.4976], ["H", "4a", 0.2129, 0.0622, 0.3377], ["H", "4a", 0.2071, 0.4563, 0.3211], ["H", "4a", 0.244, 0.0746, 0.6685], ["H", "4a", 0.2457, 0.3213, 0.7405], ["H", "4a", 0.2674, 0.1376, 0.0244], ["H", "4a", 0.298, 0.2582, 0.2451], ["H", "4a", 0.3154, 0.074, 0.4643], ["H", "4a", 0.368, 0.2952, 0.912], ["H", "4a", 0.3788, 0.2977, 0.5939], ["H", "4a", 0.4158, 0.045, 0.1814], ["H", "4a", 0.4714, 0.4162, 0.4314], ["O", "4a", 0.4338, 0.2591, 0.0874], ["N", "4a", 0.4339, 0.1008, 0.8103]], "relaxed_in": "r²SCAN+rVV10", "starting_structure": "a measured one from the Crystallography Open Database"}, "values": {"electron_mass_mₑ": 2.9, "electron_masses_by_direction_mₑ": {"at 18° from c": 2.0, "along b": 2.9, "at 18° from the normal to the bc plane": 5.8}, "electron_density_of_states_mass_mₑ": 2.6, "effective_density_of_conduction_states_at_300_K_per_cm3": 1.1e+20, "conduction_bottom_at": "zone-boundary point k = (1, 0, 0)", "distance_to_the_next_conduction_band_eV": 0.08, "hole_mass_mₑ": 6.2, "hole_masses_by_direction_mₑ": {"along c": 2.1, "normal to the bc plane": "over 50", "along b": "over 50"}, "hole_density_of_states_mass_mₑ": 11, "effective_density_of_valence_states_at_300_K_per_cm3": 9e+20, "valence_top_at": "Γ", "distance_to_the_next_valence_band_eV": 0.02}, "ground_state": {"method": "r²SCAN+rVV10", "program": "dft", "energy_above_hull_meV_per_atom": 162, "magnetic_order": "none"}, "notes_on_the_results": {"notes": ["The valence band comes within 0.02 eV of its top at the zone-boundary point k = (1, 0, 0) too.", "Holes, whose edge lies at Γ: 2.10 mₑ along c, 160 normal to the bc plane and 260 along b, with a harmonic mean of 6.18. Their band comes within 0.02 eV of that edge at the zone-boundary point k = (1, 0, 0), where the gap counts as direct. Their density-of-states mass, with all bands and valleys, is 10.8 mₑ. At the edge's own wavevector, the next band lies 0.20 eV lower. Among the states within 0.1 eV of the edge, that vertical distance falls to about 0.02 eV.", "The remaining notes are on the crystal's structure and ground state.", "Its volume ends 5% smaller than in the measured structure from which it began. The calculation leaves out thermal and zero-point expansion."], "on_the_method": {"known_error": "We have no test on crystals of molecules or on bands as narrow as its holes', whose masses depend strongly on the functional, and whose real carriers often hop as small polarons."}}, "run_times": {"this_property": ["r²SCAN+rVV10 single point with band energies, 5 runs (80 atoms, 16 k-points): from 27 s (bands at 33 k-points) to 3.1 min (bands at 320 k-points) on 16 vCPUs, summing to 9.4 min.", "BoltzTraP2, band interpolation and Boltzmann transport (80 atoms, 5 bands, 429 irreducible k-points): 4 s on 4 vCPUs (AMD EPYC).", "Together these used 2.5 vCPU-hours."]}}